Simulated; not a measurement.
{"film": "amorphous In–Ga–Zn oxide (In:Ga:Zn = 1:1:4)", "defect": "an oxygen vacancy", "method": "Plane-wave PAW DFT in VASP 6.6.1, with the potentials In_d, Ga_d_GW, Zn, O and H, at 450 eV, in a periodic amorphous cell of about 72 metal atoms, made self-consistent at the one k-point (¼, ¼, ¼). Each run begins with a rough one in PBEsol, which in a charged cell gives a BRMIX warning, as it starts from neutral atoms. Every run is a single point at a structure that r²SCAN relaxed in our DFT code, in a cell that a learned potential had quenched. A defect's structure is a minimum from a search about one site. It needn't be the lowest there, nor its charge the stable one. The cell has one defect for about 100 O, and a uniform background cancels any charge. Its O are matched to the perfect film's by the least movement, which also names any vacant site, and a distance from the defect is from the nearest of that site and its H. r²SCAN and LAK are meta-GGAs, and HSE06 is a screened hybrid. A hyperfine coupling, as ESR or ENDOR sees it, is between the cell's one unpaired electron and a nucleus, with the atoms at rest, scalar relativity and no spin–orbit coupling. It has an isotropic (Fermi contact) part and a dipolar one, and its principal values include both. The core's polarisation is included for O, and left out for the metals. The nuclear g-factors are 5.586 for ¹H, −0.758 for ¹⁷O, 1.231 for ¹¹⁵In, 1.344 for ⁶⁹Ga and 0.350 for ⁶⁷Zn, from PySCF's table. An atom's spin is that within its own sphere, so the atoms' spins add up to less than one, and H's small sphere holds only about 37% of a neutral H atom's. The spread is the share of the atoms over which the spin lies, by the participation ratio of their spins' sizes. The pattern's standard deviation is that in field of all the ESR lines together, resolved splittings included, from the couplings of all the cell's In, Ga and H, taken as those isotopes, over all directions, at a g of 2 and in a much greater field. It isn't one line's width, and where one nucleus gives most of it, ESR may see separate lines. In, Ga and Zn count as bonded to O within 2.65, 2.35 and 2.5 Å, and to H within 2.45, 2.2 and 2.25, and H to O within 1.3.", "film's_making": "The film is modelled by 6 cubic, periodic and stoichiometric cells of 156 atoms, with no surface and no hydrogen of their own. A learned potential cooled each from a melt, at 10 K/ps from 1,900 to 700 K, at no pressure. 2 more of this film's cells were dropped for beginning to crystallise. r²SCAN relaxed the cells to zero pressure, though a cube keeps a shear stress of about 1 GPa, and aged them: it put a vacancy (neutral, and +2) or a proton at each O, or a hydride beside each metal atom, relaxed, undid that and relaxed again, and kept any form that was over 0.04 eV lower with no O–O or metal–metal bond. A wider search can still find lower ones. A sputtered or ALD film isn't made so, and its structure may differ.", "known_errors": "Such a form is almost never the stable one, and many sites have none. Of about 2,100, 99% lay over the mean of the two neighbouring charges in HSE06, and a neutral H atom by 1.7 to 3.2 eV. In eight small radicals in r²SCAN, each element's largest principal values were on average within 3% of those of PySCF with all electrons. In another, whose spin lies in a p orbital of O, r²SCAN's isotropic part there was 50% too large, and HSE06's 4%. At a Zn with spin in its d shell, the core's term that is left out can exceed the isotropic coupling. In six defects' cells in r²SCAN, four k-points moved the largest isotropic coupling by at most 3%, though in three the gap closed, so a larger cell, which wasn't tried, might not hold the electron so. LAK's and HSE06's values are at r²SCAN's structure, and would differ at their own. No second code has repeated a film.", "lab_check": "Against the largest principal values at ten nuclei, of interstitial Zn in ZnSe, H in CaF₂, muonium in MgO and the radicals ZnH, GaO and InO, HSE06's median miss was 5%, with eight within 30%, which passes our bars of 15% and three quarters. r²SCAN's was 5%, and LAK's 6%. But the only Ga and In among them, in GaO and InO, were 46 and 68% too small in HSE06, 30 and 44% in r²SCAN, and 10 and 12% in LAK. We found no measured coupling of a vacancy, or in a film.", "series": "Hyperfine couplings: oxygen vacancies in amorphous In–Ga–Zn oxide (In:Ga:Zn = 1:1:4)", "cell": {"name": "cell 6, site 94", "atoms_with_no_defect": "In12 Ga12 Zn48 O84", "side_Å": 12.51, "film's_density_g/cm³": 5.7}, "charge": "+1", "metals_about_the_vacant_site_in_the_perfect_film": "Ga2Zn2", "atoms_within_4_Å_of_the_defect_or_described_below,_by_their_numbers_in_this_cell,_xyz_in_Å": "the vacant site: 0.00 0.00 0.00; Ga 19: -0.33 1.04 -1.47; Ga 17: 1.73 -0.71 0.46; O 148: 1.60 1.15 1.00; O 141: 0.73 -2.30 0.29; Zn 57: -1.22 -2.06 0.63; Zn 58: 0.07 1.65 2.09; O 137: -1.90 -0.66 1.81; O 96: 0.31 -0.10 -2.78; O 145: -2.17 1.11 -1.48; O 95: -1.81 -1.91 -1.25; O 153: -1.42 2.37 1.09; O 102: 2.93 -0.51 -0.96; Zn 37: 1.67 2.81 -0.32; O 118: 0.67 2.55 -2.01; Zn 65: -0.72 -1.77 -2.87; O 119: 2.38 -1.29 2.16; Zn 50: -3.25 -0.58 -1.18; Zn 25: 2.26 -0.24 -2.91; O 103: 0.39 0.58 3.72; Zn 36: -1.40 -0.17 3.65; In 7: 3.45 1.84 2.06; In 0: 0.05 4.59 -2.47", "about_this_form": ["In r²SCAN this form's highest filled level lies over the conduction edge or within 0.6 eV of it, so in a larger cell the band may take its electrons."], "electrons": "one more than O²⁻, OH⁻, H⁻ and H₂ need", "spin's_spread": {"r²SCAN": 0.058, "LAK": 0.053, "HSE06": 0.043}, "atom_with_the_most_spin_in_its_sphere": {"r²SCAN": "Ga 19", "LAK": "Ga 19", "HSE06": "Ga 19"}, "nuclei,_which_are_any_H_and_the_atoms_with_the_most_spin_or_contact_density": [{"nucleus": "⁶⁹Ga of atom 19", "neighbours": "O at 1.84, 1.84 and 1.89 Å; nearest metal Zn at 2.91 Å", "from_the_defect_Å": 1.83, "in_the_perfect_film": "O at 1.84, 1.84, 1.84 and 1.88 Å; nearest metal Zn at 3.05 Å", "moved_from_there_Å": 0.1, "spin_in_s,_p_and_d": {"r²SCAN": "0.099 0.085 0.006", "LAK": "0.107 0.089 0.005", "HSE06": "0.107 0.090 0.009"}, "isotropic_coupling_MHz": {"r²SCAN": 1947, "LAK": 2125, "HSE06": 2084}, "principal_values_MHz": {"r²SCAN": [1890, 1893, 2058], "LAK": [2061, 2064, 2251], "HSE06": [2022, 2025, 2204]}}, {"nucleus": "¹⁷O of atom 96", "neighbours_(and_how_many_O_each_metal_has)": "Ga at 1.84 Å (3 O), Zn at 1.96 Å (4 O), Zn at 1.97 Å (4 O), Zn at 2.16 Å (4 O)", "from_the_defect_Å": 2.79, "in_the_perfect_film": "Ga at 1.84 Å (4 O), Zn at 1.97 Å (4 O), Zn at 1.97 Å (4 O), Zn at 2.09 Å (4 O)", "moved_from_there_Å": 0.11, "spin_in_s,_p_and_d": {"r²SCAN": "0.006 0.047 0.000", "LAK": "0.006 0.052 0.000", "HSE06": "0.007 0.048 0.000"}, "isotropic_coupling_MHz": {"r²SCAN": -52.8, "LAK": -55.5, "HSE06": -58.2}, "principal_values_MHz": {"r²SCAN": [-43.0, -43.1, -72.2], "LAK": [-45.6, -45.7, -75.3], "HSE06": [-47.9, -48.2, -78.4]}}, {"nucleus": "¹⁷O of atom 145", "neighbours_(and_how_many_O_each_metal_has)": "Ga at 1.84 Å (3 O), Ga at 1.86 Å (4 O), Zn at 2.03 Å (4 O)", "from_the_defect_Å": 2.85, "in_the_perfect_film": "Ga at 1.84 Å (4 O), Ga at 1.85 Å (4 O), Zn at 2.03 Å (4 O)", "moved_from_there_Å": 0.06, "spin_in_s,_p_and_d": {"r²SCAN": "0.006 0.036 0.000", "LAK": "0.006 0.041 0.000", "HSE06": "0.006 0.037 0.000"}, "isotropic_coupling_MHz": {"r²SCAN": -52.5, "LAK": -54.6, "HSE06": -56.3}, "principal_values_MHz": {"r²SCAN": [-44.8, -45.1, -67.8], "LAK": [-46.6, -46.8, -70.4], "HSE06": [-48.1, -48.4, -72.3]}}, {"nucleus": "⁶⁹Ga of atom 17", "neighbours": "O at 1.87, 1.89, 1.91 and 1.94 Å; nearest metal Zn at 3.16 Å", "from_the_defect_Å": 1.93, "in_the_perfect_film": "O at 1.87, 1.88, 1.91, 1.98 and 2.15 Å; nearest metal Zn at 2.86 Å", "moved_from_there_Å": 0.09, "spin_in_s,_p_and_d": {"r²SCAN": "0.008 0.007 0.004", "LAK": "0.007 0.005 0.004", "HSE06": "0.009 0.008 0.004"}, "isotropic_coupling_MHz": {"r²SCAN": 166, "LAK": 139, "HSE06": 171}, "principal_values_MHz": {"r²SCAN": [159, 159, 180], "LAK": [132, 132, 154], "HSE06": [163, 163, 187]}}, {"nucleus": "¹¹⁵In of atom 7", "neighbours": "O at 2.10, 2.11, 2.16, 2.24 and 2.25 Å; nearest metal Zn at 3.12 Å", "from_the_defect_Å": 4.42, "in_the_perfect_film": "O at 2.08, 2.10, 2.11, 2.21 and 2.28 Å; nearest metal Zn at 3.06 Å", "moved_from_there_Å": 0.13, "spin_in_s,_p_and_d": {"r²SCAN": "0.011 0.005 0.001", "LAK": "0.010 0.006 0.001", "HSE06": "0.011 0.006 0.001"}, "isotropic_coupling_MHz": {"r²SCAN": 334, "LAK": 288, "HSE06": 323}, "principal_values_MHz": {"r²SCAN": [328, 328, 346], "LAK": [282, 282, 302], "HSE06": [316, 316, 336]}}, {"nucleus": "¹¹⁵In of atom 0", "neighbours": "O at 2.09, 2.11, 2.18, 2.24 and 2.31 Å; nearest metal Zn at 3.09 Å", "from_the_defect_Å": 5.22, "in_the_perfect_film": "O at 2.09, 2.12, 2.21, 2.23, 2.40 and 2.52 Å; nearest metal Zn at 3.10 Å", "moved_from_there_Å": 0.13, "spin_in_s,_p_and_d": {"r²SCAN": "0.006 0.002 0.001", "LAK": "0.005 0.002 0.000", "HSE06": "0.006 0.002 0.001"}, "isotropic_coupling_MHz": {"r²SCAN": 186, "LAK": 154, "HSE06": 172}, "principal_values_MHz": {"r²SCAN": [184, 184, 190], "LAK": [151, 152, 158], "HSE06": [169, 169, 176]}}], "ESR_pattern's_standard_deviation_mT": {"whole": {"r²SCAN": 88.1, "LAK": 91.8, "HSE06": 91.9}, "without_the_nucleus_that_adds_most": {"r²SCAN": 41.2, "LAK": 34.9, "HSE06": 38.9}}, "run_times": ["r²SCAN single point with spin, and hyperfine couplings, in VASP (155 atoms): 1,380 s on 16 vCPUs (AMD EPYC).", "LAK single point with spin, and hyperfine couplings, in VASP (155 atoms): 2,619 s on 16 vCPUs (Intel Xeon).", "HSE06 single point with spin, and hyperfine couplings, in VASP (155 atoms): 2,160 s on 32 vCPUs (AMD EPYC)."]}